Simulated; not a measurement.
{"formula": "Li2AgLaI6", "space_group": "R3", "property": "relaxed structure and formation energy", "method": {"name": "r²SCAN+rVV10", "program": "our DFT code"}, "notes": ["A learned potential took the relaxation's first steps, and DFT finished it. No distortion of lower symmetry was looked for, except any that an order of spins or orbitals brings, so the crystal may be unstable against one.", "The values with spin–orbit coupling rest on a further run, with no atom moved. All the others leave it out. In our tests on six compounds, our DFT code and VASP differed by 0.01 eV per atom on average in the coupling's effect on the formation energy.", "The hull is built from a list of measured and predicted phases of these elements, in the same method. Most of those were relaxed by a learned potential and then loosely by DFT, which in a few left the potential's cell as it was.", "In our tests the cohesive energies of 22 transition metals missed by 0.4 eV per atom on average, and a compound carries its elements' errors in proportion.", "A label such as Li1 counts that element's sites, in the structure's order.", "The formation energy is relative to bcc Li, fcc Ag, double hcp La and solid I₂.", "Our list of phases has no other structure of this formula, so none was compared.", "r²SCAN+rVV10 puts Cu's and Ag's filled d levels too high, so such a compound's gap is typically 1 to 2 eV too narrow, and can close.", "With spin–orbit coupling a gap in r²SCAN+rVV10 is usually too narrow, so it needn't be nearer the real one than the gap without."], "caution": "Some of these results are doubtful; see the notes after them.", "values": {"formation_energy_eV_per_atom": -1.266, "energy_above_hull_meV_per_atom": 43, "cohesive_energy_eV_per_atom": 3.2, "band_gap_eV": 3.15, "gap_is_direct": false, "least_direct_gap_eV": 3.16, "density_g_per_cm3": 4.94, "volume_Å3_per_atom": 34.39, "magnetic_order": "none", "formation_energy_with_spin_orbit_eV_per_atom": -1.251, "band_gap_with_spin_orbit_eV": 2.96, "least_direct_gap_with_spin_orbit_eV": 2.96, "dimensions_of_bonding": 3, "is_polar": true, "nearest_neighbours_Å": {"Li–I": 2.92, "Ag–I": 3.0, "La–I": 3.14}, "neighbours": {"Li1": "6 I (3 at 2.92 and 3 at 3.09 Å) [LiI₆ octahedron]", "Li2": "6 I (3 at 2.98 and 3 at 3.04 Å) [LiI₆ octahedron, angles 85 to 93°]", "Ag": "6 I (3 at 3.00 and 3 at 3.18 Å) [AgI₆ octahedron, angles 83 to 96°]", "La": "6 I (3 at 3.14 and 3 at 3.18 Å) [LaI₆ octahedron, angles 85 to 96°]", "I1": "2 Li at 2.92 and 3.04 Å, 1 La at 3.14 Å and 1 Ag at 3.18 Å", "I2": "2 Li at 2.98 and 3.09 Å, 1 Ag at 3.00 Å and 1 La at 3.18 Å"}, "shortest_distances_of_other_pairs_Å": {"Li–Ag": 3.67, "Li–La": 3.84}, "lowest_mixture_of_other_formulas": [{"formula": "LaI3", "space_group": "Cmcm", "share_of_atoms": 0.4, "formation_energy_eV_per_atom": -1.773, "structure_is_from": "the Materials Project"}, {"formula": "LiI", "space_group": "Fm-3m", "share_of_atoms": 0.4, "formation_energy_eV_per_atom": -1.365, "structure_is_from": "the Materials Project"}, {"formula": "AgI", "space_group": "P6_3mc", "share_of_atoms": 0.2, "formation_energy_eV_per_atom": -0.269, "structure_is_from": "the Materials Project"}], "energy_above_that_mixture_meV_per_atom": 43}, "structure": {"cell": {"a": 7.503, "c": 21.162}, "sites": [["Li", "3a", 0, 0, 0], ["Li", "3a", 0, 0, 0.4992], ["Ag", "3a", 0, 0, 0.1735], ["La", "3a", 0, 0, 0.8185], ["I", "9b", 0.0294, 0.3373, 0.0764], ["I", "9b", 0.0087, 0.678, 0.5795]], "relaxed_in": "r²SCAN+rVV10", "before_relaxation": {"source": "a calculated one from the Alexandria database", "space_group": "R3", "cell": {"a": 7.711, "c": 21.689}, "sites": [["Li", "3a", 0, 0, 0], ["Li", "3a", 0, 0, 0.4756], ["Ag", "3a", 0, 0, 0.223], ["La", "3a", 0, 0, 0.8024], ["I", "9b", 0.025, 0.3406, 0.0656], ["I", "9b", 0.0291, 0.6941, 0.5664]]}}, "notes_on_the_results": {"notes": ["The crystal's relaxation moved far from the starting structure.", "Through its 6 I, Li1 shares faces with 1 Ag and 1 La, and corners with 6 Li (Li–I–Li 134 to 139°), 3 Ag and 3 La. Through its 6 I, Li2 shares edges with 3 Ag and 3 La, and corners with 6 Li (Li–I–Li 134 to 139°). Through its 6 I, Ag shares a face with 1 Li, edges with 3 Li and 3 La, and corners with 3 Li. Through its 6 I, La shares a face with 1 Li, edges with 3 Li and 3 Ag, and corners with 3 Li.", "No moments survive from a start with parallel spins.", "The band gap is indirect, from a point near k = (0, 0, 0.5) to a point near k = (0.62, −0.33, 0.17). The least direct gap lies at a point near k = (0.25, 0.17, 0.06). Here k is in the reciprocal axes of the conventional cell."], "on_the_method": {"known_error": "On compounds with a large volume per atom in our tests, it missed measured formation enthalpies by 0.06 eV per atom and volumes by 1.7% on average. Its competing phases and elements may have used any of our builds. Put on one zero, their energies agreed within 0.13 meV per atom in nine of ten, but about one magnetic run in fifty ended in another state."}}, "run_times": {"relaxation_and_ground_state": ["The learned potential PET-MAD, first guess at the structure, which DFT may not use (10 atoms): 12 s on 4 vCPUs (AMD EPYC).", "Our DFT code, r²SCAN+rVV10 single point, 3 runs (10 atoms): from 17 s (25 k-points) to 39 s (5×5×5 k-mesh) on 4 vCPUs (Intel Xeon), summing to 80 s.", "Our DFT code, r²SCAN+rVV10 relaxation (10 atoms, 3×3×3 k-mesh, 12 steps): 49 s on 4 vCPUs (Intel Xeon).", "Our DFT code, r²SCAN+rVV10 single point with band energies, 2 runs (10 atoms, 3×3×3 k-mesh): 14 s (bands at 52 k-points) and 22 s (bands at 40 k-points) on 16 vCPUs (Intel Xeon).", "Our DFT code, r²SCAN+rVV10 single point with band energies (10 atoms, 3×3×3 k-mesh, bands at 37 k-points): 53 s on 4 vCPUs (Intel Xeon).", "Our DFT code, r²SCAN+rVV10+SOC single point with band energies, 2 runs (10 atoms, 25 k-points): 15 s (bands at 12 k-points) and 20 s (with a search for the band edges over many further k-points) on 16 vCPUs (Intel Xeon).", "Together these used 32 vCPU-minutes."]}}